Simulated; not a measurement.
{"formula": "CsSr2Cl5", "space_group": "Immm", "property": "band gap under pressure", "method": {"name": "r²SCAN+rVV10, from cells of slightly less and more volume with the shape and atoms relaxed, at 0 K", "program": "dft", "known_error": "In our tests of r²SCAN on nine mostly stiff crystals without moments, the gap's dE/d ln V was on average 1.0 eV from the measured one and its dE/dP 7 meV per GPa, though a soft crystal's error per GPa can be many times that."}, "notes": ["The remaining notes are on the crystal's structure and ground state.", "The gap of a halide in r²SCAN+rVV10 is typically 25 to 35% too narrow, by our tests."], "values": {"gap_slope_with_pressure_meV_per_GPa": -105, "gap_slope_with_log_volume_eV": 2.71, "least_direct_gap_slope_with_log_volume_eV": 2.6, "hydrostatic_bulk_modulus_GPa": 25.8}, "structure": {"cell": {"a": 4.407, "b": 7.285, "c": 15.278}, "sites": [["Cs", "2a", 0, 0, 0], ["Sr", "4j", 0.5, 0, 0.3152], ["Cl", "2d", 0.5, 0, 0.5], ["Cl", "8l", 0, 0.2617, 0.3431]], "relaxed_in": "r²SCAN+rVV10", "starting_structure": "a calculated one from the Alexandria database"}, "ground_state": {"method": "r²SCAN+rVV10", "program": "dft", "energy_above_hull_meV_per_atom": 28, "band_gap_eV": 5.25, "magnetic_order": "none"}, "notes_on_the_results": {"notes": ["With 2% less and more volume (steps of 0.02 in ln V), and the shape and atoms relaxed, the pressure changes by +0.54 and −0.49 GPa, which is a bulk modulus of 25.8 GPa. Each 1% of volume changes a by 0.44%, b by 0.23% and c by 0.33%.", "The r²SCAN+rVV10 gap changes by −56 meV when squeezed and by +52 meV when stretched, so dE/d ln V is 2.71 eV and dE/dP is −104.9 meV per GPa.", "The least direct gap changes by −54 meV when squeezed and by +50 meV when stretched, so its dE/d ln V is 2.60 eV and its dE/dP is −100.8 meV per GPa.", "The remaining notes are on the crystal's structure and ground state.", "The crystal lies 28 meV per atom above another structure of this formula, one built by analogy with a form of TlSr₂Cl₅, in space group P2_1/c."]}, "run_times": {"this_property": ["r²SCAN+rVV10 relaxation in a fixed cell, 6 runs (8 atoms, 160 k-points): from 7 s (3 steps) to 15 s (4 steps) on 16 vCPUs, summing to 61 s.", "r²SCAN+rVV10 single point with band energies, 3 runs (8 atoms, 48 k-points, bands at 35 k-points): 10 to 12 s each on 4 vCPUs (Intel Xeon), summing to 33 s.", "Together these used 18 vCPU-minutes."]}}